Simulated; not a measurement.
{"formula": "Pd5ZnSe", "space_group": "P4/mmm", "property": "electric field gradients and quadrupole couplings", "method": {"name": "r²SCAN", "program": "dft", "known_error": "In our tests on 74 crystals, 83 quadrupole couplings of various elements lay typically 10% from the measured ones, and within 25% four times in five, though small ones can be far off."}, "notes": ["The gradients are for atoms at rest. Vzz is the tensor's principal value of largest size. A coupling is the size of eQVzz/h, for the isotope's tabulated quadrupole moment Q (Stone, IAEA, INDC(NDS)-0833, 2021). A site's number counts its element's sites in the structure's order."], "caution": "Some of these results are doubtful; see the notes after them.", "structure": {"cell": {"a": 3.955, "c": 6.998}, "sites": [["Pd", "1a", 0, 0, 0], ["Pd", "4i", 0, 0.5, 0.2707], ["Zn", "1c", 0.5, 0.5, 0], ["Se", "1b", 0, 0, 0.5]], "relaxed_in": "r²SCAN", "starting_structure": "a calculated one from the Materials Project"}, "values": {"sites": {"Pd1": {"Vzz_1e21_V_per_m2": null}, "Pd2": {"Vzz_1e21_V_per_m2": null}, "Zn": {"Vzz_1e21_V_per_m2": -0.41, "asymmetry": 0.0, "Vzz_axis": "along c", "isotope": "67Zn", "quadrupole_coupling_size_MHz": 1.21, "highest_NQR_line_MHz": 0.362}, "Se": {"Vzz_1e21_V_per_m2": -2.14, "asymmetry": 0.0}}}, "ground_state": {"method": "r²SCAN", "program": "dft", "energy_above_hull_meV_per_atom": 0, "magnetic_order": "none"}, "notes_on_the_results": {"notes": ["In 10²¹ V/m², Vzz comes out as −1.47 (asymmetry 0.00) at Pd1 and +2.97 (asymmetry 0.85) at Pd2. That isn't given as a value, since it's what is left of large parts that cancel, on which our codes have disagreed.", "At Se, a coarser mesh of k-points may change the gradient by up to a quarter, or by 0.04 × 10²¹ V/m² where it is small.", "Where the asymmetry is near 1, Vzz's sign and axis say little."]}, "run_times": {"this_property": ["r²SCAN single point with electric field gradients (7 atoms, 3,584 k-points): 8 s on 16 vCPUs (AMD EPYC).", "r²SCAN single point with electric field gradients (7 atoms, 1,690 k-points): 12 s on 4 vCPUs (AMD EPYC).", "Together these used 2.9 vCPU-minutes."]}}